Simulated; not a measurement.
{"formula": "HfZrFeNi", "space_group": "F-43m", "property": "plasma frequency and Fermi velocity", "method": {"name": "r²SCAN", "program": "The DFT code and BoltzTraP2 26.3.1", "known_error": "In our tests on 28 metals, its plasma frequencies missed the measured ones by 13% in the median and were mostly too high, most of all in the magnets Fe and FeSn, at 1.7 and 2.6 times the measured."}, "notes": ["BoltzTraP2 interpolated the bands from 680 irreducible k-points. The sums over the Fermi surface are at 300 K, without spin–orbit coupling. The plasma frequency is Drude's, unscreened. All electrons are taken to have one mean free path λ, which isn't calculated. Correlations that make electrons heavier are left out.", "These are the figures of the magnetic order that is given, and can change much with that order.", "The remaining notes are on the crystal's structure and ground state.", "r²SCAN puts the magnetic metals Cr, Fe and Co too low in energy beside many of their compounds, so one that has been made can seem unstable, most of all where that element is among its competing phases.", "r²SCAN can give a metal moments that are too large, or that the real one lacks, and can choose the wrong order."], "values": {"plasma_frequency_eV": 4.18, "rms_fermi_velocity_1e5_m_per_s": 3.35, "resistivity_times_mean_free_path_1e-16_ohm_m2": 10.6, "spin_polarisation_of_current_percent": 35}, "structure": {"cell": {"a": 6.369}, "sites": [["Hf", "4a", 0, 0, 0], ["Zr", "4b", 0.5, 0.5, 0.5], ["Fe", "4c", 0.25, 0.25, 0.25], ["Ni", "4d", 0.75, 0.75, 0.75]], "relaxed_in": "r²SCAN", "starting_structure": "a calculated one from the Alexandria database"}, "ground_state": {"method": "r²SCAN", "program": "dft", "energy_above_hull_meV_per_atom": 129, "magnetic_order": "ferromagnetic"}, "notes_on_the_results": {"notes": ["The mean plasma frequency is 3.44 eV for the majority spin and 2.38 eV for the minority spin, which add in squares. In these sums the two spins have 0.41 and 0.55 states per eV and atom, with root-mean-square velocities of 4.22 and 2.52 × 10⁵ m/s. With one relaxation time, the current's spin polarisation is 35%, in favour of the majority spin."]}, "run_times": {"this_property": ["r²SCAN single point with band energies, 3 runs (4 atoms, 3,456 k-points, spin-polarised): from 54 s (bands at 256 k-points) to 67 s (bands at 120 k-points) on 4 vCPUs (Intel Xeon), summing to 3.0 min.", "r²SCAN single point with band energies, 4 runs (4 atoms, 3,456 k-points, spin-polarised): from 17 s (bands at 320 k-points) to 38 s (bands at 680 k-points) on 16 vCPUs, summing to 1.9 min.", "BoltzTraP2, band interpolation and Boltzmann transport, 4 runs (4 atoms, 8 bands): from 10 s (47 irreducible k-points) to 16 s (680 irreducible k-points) on 4 vCPUs (Intel Xeon), summing to 49 s.", "Together these used 45 vCPU-minutes."]}}